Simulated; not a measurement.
{"formula": "Ru2TiGe", "space_group": "Fm-3m", "property": "relaxed structure and ground state", "method": {"name": "r²SCAN0", "program": "dft", "in_general": "The crystal is relaxed with density functional theory in a plane-wave PAW code, using r²SCAN0, a hybrid of r²SCAN with a quarter of exact exchange, with spin. DFT starts from a learned potential's guess (PET-MAD or PET-OMat) where that lies near the starting structure, and from the starting structure too where the guess goes far. A few collinear magnetic orders are tried wherever a moment survives, and the relaxation keeps the starting symmetry unless such an order lowers it. All this is at 0 K, for perfectly ordered crystals, without zero-point energy, spin–orbit coupling, a Hubbard U or long-range dispersion forces. Here r²SCAN relaxes each crystal first and searches its magnetic orders. r²SCAN0 then relaxes it again on a coarser k-mesh, and its energy is corrected to the usual mesh by the change that r²SCAN shows between the two. In HSE06, where we tested it, that leaves an error of about 2 meV per atom in an insulator, and up to 20 in a metal. Where both functionals give a crystal no moments and a gap of over 0.15 eV, and r²SCAN shows that the coarser mesh displaces its structure, that is corrected in the same way."}, "caution": "Some of these results are doubtful; see the notes after them.", "structure": {"cell": {"a": 5.992}, "sites": [["Ru", "8c", 0.25, 0.25, 0.25], ["Ti", "4a", 0, 0, 0], ["Ge", "4b", 0.5, 0.5, 0.5]], "relaxed_in": "r²SCAN0", "starting_structure": "a calculated one from the Materials Cloud three-dimensional crystals database, as copied in the data set Massive Atomic Diversity", "before_relaxation": {"space_group": "Fm-3m", "cell": {"a": 6.007}, "sites": [["Ru", "8c", 0.25, 0.25, 0.25], ["Ti", "4a", 0, 0, 0], ["Ge", "4b", 0.5, 0.5, 0.5]]}}, "values": {"volume_Å3_per_atom": 13.45, "density_g_per_cm3": 9.96, "band_gap_eV": 1.45, "least_direct_gap_eV": 1.67, "magnetic_order": "none"}, "notes_on_the_results": {"notes": ["Relaxed Ru₂TiGe: space group Fm-3m, 4 atoms in the primitive cell, 13.45 Å³ per atom, 9.96 g/cm³", "Neighbours: Ru has 4 Ge at 2.59 Å, 4 Ti at 2.59 Å and 6 Ru at 3.00 Å. Ti has 8 Ru at 2.59 Å and 6 Ge at 3.00 Å. Ge has 8 Ru at 2.59 Å and 6 Ti at 3.00 Å.", "Formation energy: −1.099 eV per atom, from hcp Ru (space group P6_3/mmc), ω-Ti (space group P6/mmm; r²SCAN0 puts this form 25 meV per atom lower than hcp Ti) and Ge (space group Fd-3m).", "Magnetism: no moments. No lower state with moments came from a search in r²SCAN, or from a start with high spins in r²SCAN0.", "r²SCAN had relaxed the crystal to 13.77 Å³ per atom.", "Band gap (r²SCAN0): 1.45 eV, indirect, from Γ to X. The least direct gap is 1.67 eV, at Γ. On this structure r²SCAN has no gap. r²SCAN0 is meant for wide gaps. In our tests, those that it put under 5 eV were 0.8 eV too wide on average."], "on_the_method": {"caveats": ["On this structure r²SCAN has no gap. r²SCAN0 is meant for wide gaps. In our tests, those that it put under 5 eV were 0.8 eV too wide on average."]}}, "run_times": {"this_calculation": ["r²SCAN single point, 7 runs (4 atoms): from 2 s (8×8×8 k-mesh, light settings) to 7 s (6×6×6 k-mesh, spin-polarised) on 4 vCPUs, summing to 33 s.", "r²SCAN relaxation, 2 runs (4 atoms, 4 steps): 7 s (9×9×9 k-mesh) and 14 s (16×16×16 k-mesh) on 4 vCPUs (Intel Xeon).", "r²SCAN0 single point, 3 runs (4 atoms): from 8 s (432 k-points) to 18 s (7×7×7 k-mesh) on 16 vCPUs, summing to 41 s.", "r²SCAN0 single point (4 atoms, 432 k-points, spin-polarised): 26 s on 16 vCPUs (AMD EPYC).", "r²SCAN0 relaxation (4 atoms, 432 k-points, 4 steps): 30 s on 16 vCPUs (Intel Xeon).", "r²SCAN single point with band energies, 3 runs (4 atoms, 9×9×9 k-mesh): from 3 s (bands at 5 k-points) to 6 s (bands at 413 k-points) on 4 vCPUs (AMD EPYC), summing to 13 s.", "r²SCAN0 single point with band energies (4 atoms, 7×7×7 k-mesh, bands at 1 k-point): 25 s on 16 vCPUs (Intel Xeon).", "Together these used 37 vCPU-minutes."]}}